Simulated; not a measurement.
{"formula": "LaSc2Pd4Zn", "space_group": "R-3m", "property": "optical response and colour of a metal", "method": {"name": "r²SCAN", "program": "dft", "known_error": "In our tests on 21 metals, its reflectance near 633 nm missed the measured one by 4 percentage points in the median, but by 19 to 28 in copper, TiN and AuAl₂, and in an earlier test by 38 in VN."}, "notes": ["The spectrum is that of independent particles, without local fields or spin–orbit coupling. The free electrons' damping isn't calculated, but taken as 0.1 eV. The transitions between bands are smeared by 0.1 eV, and their lifetimes, which would smooth peaks and dips, are left out.", "A reflectance is a flat surface's at normal incidence, and the colour is that of its mirror reflection in daylight. They and ε are means over polarisations. The film is free-standing and has that mean ε, and the sunlight is AM1.5G. The sphere is far smaller than the wavelength, and a value for a range is a mean over photon energy. The dip is the lowest clear local minimum from 390 to 750 nm, and its place is only rough.", "r²SCAN misplaces the f levels of La, so the transitions from or to them are unreliable.", "The lowest plasmon is taken as the first energy at which ε₁ rises through zero with an ε₂ under 2, or under 5 if that zero is sharp. The strongest peak of energy loss can lie far higher. Over 8 eV ε₁ often grazes zero, so the plasmon can be many eV wide, and another zero could have counted. Its energy hasn't been tested against measurement."], "values": {"unscreened_plasma_energy_of_free_electrons_eV": 3.49, "least_unscreened_plasma_energy_over_polarisations_eV": 2.77, "polarisation_of_plasmon_and_onset": "across c", "lowest_plasmon_eV": 11.81, "interband_onset_eV": null, "reflectance_percent": {"450 nm": 40, "550 nm": 40, "633 nm": 60, "650 nm": 63}, "permittivity_at_633_nm": {"ε1": -6.5, "ε2": 8.1}, "dip_in_reflectance": {"wavelength_nm": 560, "reflectance_percent": 39}, "interband_ε2": {"0.5 eV": 77, "0.75 eV": 71, "1 eV": 55, "1.25 eV": 31, "1.5 eV": 18, "2 eV": 7.5, "3 eV": 9.9, "5 eV": 9.2}, "plasmonic_quality_−ε1/ε2_at_633_nm": 0.8, "colour_CIELAB": {"L*": 73, "a*": 7, "b*": 3, "C*": 7}, "sunlight_absorbed_by_an_opaque_piece_percent": 38, "daylight_through_a_10_nm_film_percent": 42, "width_of_hyperbolic_range_eV": 0.0, "absorption_of_a_small_sphere_in_water_um2_per_um3": {"400 to 700 nm": 24, "700 to 1350 nm": 4.8}, "mean_interband_ε2_from_800_to_2500_nm": 50}, "structure": {"cell": {"a": 4.492, "c": 26.786}, "sites": [["La", "3a", 0, 0, 0], ["Sc", "6c", 0, 0, 0.2331], ["Pd", "6c", 0, 0, 0.1322], ["Pd", "6c", 0, 0, 0.4023], ["Zn", "3b", 0, 0, 0.5]], "relaxed_in": "r²SCAN", "starting_structure": "a calculated one from the Alexandria database"}, "ground_state": {"method": "r²SCAN", "program": "dft", "energy_above_hull_meV_per_atom": 72, "magnetic_order": "none"}, "notes_on_the_results": {"notes": ["The free electrons' plasma energy is 3.49 eV (3.8 across c and 2.8 along c). The plasmon is given for light polarised across c, where the crystal conducts best. That polarisation's ε₁ first rises through zero at 2.14 eV, but with an ε₂ of 7.3 that is too damped to count as a plasmon. The lowest zero that is sharp, or has little loss, is the plasmon at 11.81 eV.", "Up to 8 eV, the mean ε₂ of the transitions between bands has a local peak of 12 at 2.4 eV. For light polarised across c, the ε₂ of the transitions between bands is already over 1 at 0.3 eV, the lowest energy that is looked at, so no onset is given. A clear window, in which it stays under 1 just above the plasmon, is looked for only where the plasmon lies under 5 eV.", "At 633 nm, by axis, ε is −5.0 + 8.0i across c and −9.5 + 8.3i along c. Depending on the polarisation, it reflects 55% across c and 69% along c, a contrast of 13 points by the unrounded values.", "Between 0.5 and 5 eV, a small sphere of it in water absorbs with its most prominent peak at 2.07 eV, where its cross-section for each volume is 29 μm² per μm³ and ε is −2.0 + 7.1i for the polarisation that absorbs most. By 5 eV that cross-section has risen further, to 51. The sphere's plasmon needs ε₁ near −3.5 and a small ε₂.", "From 2.69 eV to 3.51 eV, ε₁ is negative for one polarisation and positive for another, and that is the widest of several such stretches. But to count as hyperbolic it has to be larger in size than ε₂ in both, and no such range is 0.05 eV wide. Within that stretch it comes nearest at 2.80 eV, where ε is 1.7 + 8.9i across c and −1.6 + 9.0i along c."]}, "run_times": {"this_property": ["r²SCAN single point with independent-particle optics (8 atoms, 400 k-points, 148 bands, k·p interpolation between the k-points): 93 s on 4 vCPUs (AMD EPYC)."]}}